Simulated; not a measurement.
{"formula": "TaNi2TeSe", "space_group": "Pnma", "property": "plasma frequency and Fermi velocity", "method": {"name": "r²SCAN+rVV10", "program": "The DFT code and BoltzTraP2 26.3.1", "known_error": "In our tests on 28 metals, its plasma frequencies missed the measured ones by 13% in the median and were mostly too high, most of all in the magnets Fe and FeSn, at 1.7 and 2.6 times the measured."}, "notes": ["BoltzTraP2 interpolated the bands from 280 irreducible k-points. The sums over the Fermi surface are at 300 K, without spin–orbit coupling. The plasma frequency is Drude's, unscreened. All electrons are taken to have one mean free path λ, which isn't calculated. Correlations that make electrons heavier are left out."], "values": {"plasma_frequency_eV": 2.81, "rms_fermi_velocity_1e5_m_per_s": 3.22, "resistivity_times_mean_free_path_1e-16_ohm_m2": 21.7, "lowest_plasma_frequency_eV": 0.57, "highest_plasma_frequency_eV": 3.46, "resistivity_times_mean_free_path_along_best_axis_1e-16_ohm_m2": 14.3, "resistivity_times_mean_free_path_along_worst_axis_1e-16_ohm_m2": 376}, "structure": {"cell": {"a": 6.399, "b": 3.502, "c": 16.482}, "sites": [["Ni", "4c", 0.1005, 0.25, 0.1809], ["Ni", "4c", 0.2126, 0.25, 0.3198], ["Ta", "4c", 0.0937, 0.25, 0.7221], ["Te", "4c", 0.0935, 0.25, 0.9011], ["Se", "4c", 0.4066, 0.25, 0.1012]], "relaxed_in": "r²SCAN+rVV10", "starting_structure": "a calculated one from the Materials Project"}, "ground_state": {"method": "r²SCAN+rVV10", "program": "dft", "energy_above_hull_meV_per_atom": 0, "magnetic_order": "none"}, "notes_on_the_results": {"notes": ["The plasma frequency is 3.46 eV along b, 3.37 along a and 0.57 along c, with a root mean square of 2.81. On their own k-mesh, these sums have 0.54 states per eV and atom at the Fermi level.", "The resistivity times λ is 14.3 × 10⁻¹⁶ Ω m² along a, 15.2 along b and 376 along c, with a harmonic mean of 21.7."]}, "run_times": {"this_property": ["r²SCAN+rVV10 single point with band energies, 5 runs (20 atoms, 120 k-points): from 15 s (bands at 51 k-points) to 62 s (bands at 280 k-points) on 16 vCPUs (AMD EPYC), summing to 3.8 min.", "BoltzTraP2, band interpolation and Boltzmann transport, 3 runs (20 atoms, 9 bands): from 3 s (51 irreducible k-points) to 4 s (280 irreducible k-points) on 4 vCPUs (Intel Xeon), summing to 10 s.", "Together these used 61 vCPU-minutes."]}}